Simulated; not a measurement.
{"formula": "MgIn12Sn3", "space_group": "P4/mmm", "property": "orbital make-up of the electronic states", "method": {"name": "r²SCAN, with Löwdin's projections of the states", "program": "our DFT code", "known_error": "In our tests on 61 crystals, our DFT code and VASP agreed within 0.05 eV on a centre and 1 point on a share nine times in ten, but another choice of orbitals often changes a share by 10 to 60% of itself, and typically moves a centre by 0.1 eV, or by 0.3 for an early metal's d and 0.7 for a metal's p."}, "notes": ["Our DFT code projects the states on free atoms' orbitals, made orthogonal by Löwdin's method, and our own script averages over energy, so counts and shares are approximate.", "A shell's centre is the mean energy of the middle 80% of its filled states, over all its element's atoms, and its marks are the means around their 10% and 90% points. Its count includes its share of the bonds, so a formally empty shell has one too.", "Energies are from the Fermi level, and states are counted down to −17 eV. A shell may have gaps between its marks, so its centre is a mean and needn't be a level. Weight in a distant band can pull a mark far out, and the centre too.", "Densities of states are of both spins, and are converged to about 5%, except beside narrow peaks and in dips. Those at the Fermi level are averaged over about 0.1 eV, so beside a steep edge they take in its tail.", "The rest of the states lies in shells that aren't named, such as most elements' outer s, or in no orbital, as between the atoms. Most metals' empty p shells aren't projected on, so their neighbours' counts and shares take in part of that weight.", "These states are calculated without spin–orbit coupling, which would split In 5p and Sn 5p.", "The remaining notes are on the crystal's structure and ground state.", "r²SCAN puts grey tin, the reference for Sn, about 0.1 eV per atom too far below white tin, the metal (against the real difference in Mehl et al., arXiv:2010.07168). So a metal's formation energy can be about 0.1 eV too high for each Sn atom, as our fit to measured intermetallics also finds, with a wide scatter. That changes its energy above the hull only where elemental Sn is a competing phase."], "structure": {"cell": {"a": 4.539, "c": 20.242}, "sites": [["Mg", "1a", 0, 0, 0], ["In", "1c", 0.5, 0.5, 0], ["In", "1d", 0.5, 0.5, 0.5], ["In", "2h", 0.5, 0.5, 0.2444], ["In", "4i", 0, 0.5, 0.1175], ["In", "4i", 0, 0.5, 0.3719], ["Sn", "1b", 0, 0, 0.5], ["Sn", "2g", 0, 0, 0.2434]], "relaxed_in": "r²SCAN", "starting_structure": "a calculated one from the Alexandria database"}, "values": {"filled_shells": {"In 5s": {"electrons_per_atom": 1.3, "centre_eV": -4.59, "lower_mark_eV": -8.5, "upper_mark_eV": -1.0}, "In 5p": {"electrons_per_atom": 1.8, "centre_eV": -3.68, "lower_mark_eV": -8.3, "upper_mark_eV": -0.6}, "Sn 5s": {"electrons_per_atom": 1.6, "centre_eV": -6.45, "lower_mark_eV": -9.5, "upper_mark_eV": -1.9}, "Sn 5p": {"electrons_per_atom": 2.3, "centre_eV": -3.08, "lower_mark_eV": -7.1, "upper_mark_eV": -0.5}}, "states_at_the_fermi_level_per_eV_per_atom": 0.44, "mean_states_per_eV_per_atom_in_ranges_from_the_fermi_level": {"−1.5 to 0 eV": 0.45, "−0.3 to 0 eV": 0.42, "0 to 0.3 eV": 0.46, "0 to 1.5 eV": 0.47}, "shares_at_the_fermi_level_percent": {"In 5p": 50, "In 5s": 22, "Sn 5p": 19, "Sn 5s": 4, "the rest": 5}, "states_at_the_fermi_level_per_eV_per_atom_of_its_element": {"In 5s": 0.13, "In 5p": 0.29, "Sn 5s": 0.088, "Sn 5p": 0.43}}, "ground_state": {"method": "r²SCAN", "program": "our DFT code", "energy_above_hull_meV_per_atom": 69, "magnetic_order": "none"}, "notes_on_the_results": {"notes": ["Within 1.5 eV of the Fermi level the density of states, per eV and atom and averaged over about 0.1 eV, is highest (0.50) at +0.45 eV. Within 1.5 eV of the Fermi level it is lowest (0.42) at −0.15 eV."]}, "run_times": {"this_property": ["Our DFT code, r²SCAN single point with density of states (16 atoms, 192 k-points, 900-point k-mesh for the density of states): 41 s on 16 vCPUs (AMD EPYC)."]}}